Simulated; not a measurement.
{"formula": "PbVI4", "space_group": "C2/m", "property": "relaxed structure and formation energy", "method": {"name": "r²SCAN+U+rVV10 (U = 1 eV on V)", "program": "dft", "known_error": "On oxides and halides with a U in our tests, it missed measured formation enthalpies by 0.03 eV per atom and volumes by 2% on average. Its competing phases and elements may have used any of our builds. Put on one zero, their energies agreed within 0.13 meV per atom in nine of ten, but about one magnetic run in fifty ended in another state."}, "notes": ["A learned potential took the relaxation's first steps, and DFT finished it. No distortion of lower symmetry was looked for, except any that an order of spins or orbitals brings, so the crystal may be unstable against one.", "The values with spin–orbit coupling rest on a further run, with no atom moved and the spins started along c. All the others leave it out. In our tests on four compounds of Pb, formation energies lay 0.12 eV per atom below measured enthalpies on average without the coupling, and 0.03 below with it.", "The hull is built from a list of measured and predicted phases of these elements, in the same method. Most of those were relaxed by a learned potential and then loosely by DFT, which in a few left the potential's cell as it was.", "The energies of the metals with a U, and of O₂, F₂ and Cl₂, each have a shift that is fitted to measured formation enthalpies.", "A label such as I1 counts that element's sites, in the structure's order.", "The formation energy is relative to fcc Pb, V's fitted energy and solid I₂.", "Our list of phases has no other structure of this formula, so none was compared.", "In our tests on five chlorides and bromides, the gap in r²SCAN with a U was up to 1.5 eV too narrow.", "With spin–orbit coupling a gap in r²SCAN+U+rVV10 is usually too narrow, so it needn't be nearer the real one than the gap without.", "r²SCAN+U+rVV10 can choose the wrong magnetic order, or give one to a crystal that really has none."], "caution": "Some of these results are doubtful; see the notes after them.", "structure": {"cell": {"a": 16.001, "b": 4.278, "c": 7.711, "beta": 120.47}, "sites": [["Pb", "2a", 0, 0, 0], ["V", "2d", 0, 0.5, 0.5], ["I", "4i", 0.1202, 0, 0.4833], ["I", "4i", 0.3715, 0, 0.0686]], "relaxed_in": "r²SCAN+U+rVV10 (U = 1 eV on V)", "before_relaxation": {"source": "a calculated one from the Alexandria database", "space_group": "C2/m", "cell": {"a": 16.323, "b": 4.315, "c": 7.82, "beta": 113.24}, "sites": [["Pb", "2a", 0, 0, 0], ["V", "2d", 0, 0.5, 0.5], ["I", "4i", 0.1067, 0, 0.4493], ["I", "4i", 0.3825, 0, 0.1134]]}}, "values": {"formation_energy_eV_per_atom": -0.72, "energy_above_hull_meV_per_atom": 33, "band_gap_eV": 2.28, "gap_is_direct": false, "least_direct_gap_eV": 2.45, "density_g_per_cm3": 5.59, "volume_Å3_per_atom": 37.91, "magnetic_order": "ferromagnetic", "kind_of_order_is_decided_in_this_method": false, "net_moment_μB_per_formula_unit": 3.0, "formation_energy_with_spin_orbit_eV_per_atom": -0.667, "band_gap_with_spin_orbit_eV": 1.86, "dimensions_of_bonding": 2, "is_polar": false, "nearest_neighbours_Å": {"V–I": 2.89, "Pb–I": 3.19}, "neighbours": {"Pb": "6 I (4 at 3.19 and 2 at 3.21 Å) [PbI₆ octahedron, angles 82 to 98°]", "V": "6 I (2 at 2.89 and 4 at 2.92 Å) [VI₆ octahedron, angles 86 to 94°]", "I1": "2 V at 2.92 Å and 1 Pb at 3.21 Å", "I2": "1 V at 2.89 Å and 2 Pb at 3.19 Å"}, "lowest_mixture_of_other_formulas": [{"formula": "PbI2", "space_group": "P6_3mc", "share_of_atoms": 0.5, "formation_energy_eV_per_atom": -0.732, "structure_is_from": "the Materials Project"}, {"formula": "VI2", "space_group": "P-3m1", "share_of_atoms": 0.5, "formation_energy_eV_per_atom": -0.774, "structure_is_from": "the Materials Project"}], "energy_above_that_mixture_meV_per_atom": 33}, "notes_on_the_results": {"notes": ["Through its 6 I, Pb shares edges with 2 Pb and 4 V. Through its 6 I, V shares edges with 4 Pb and 2 V.", "The strongest bonds, judged by their lengths, form layers, and the shortest contact between those is I–I at 4.08 Å.", "The magnetic order is undecided, since the lowest states are too close to rank with confidence.", "The gap depends on the order: in r²SCAN+U+rVV10 and on the same k-points, another state, with opposed spins and no net moment, has a gap that is 0.30 eV wider.", "Occupations of the d shells' natural orbitals, out of 1 for each spin, with U = 1 eV on V: V, majority 0.99 × 3, 0.19, 0.18 and minority 0.13, 0.12, 0.03 × 2, 0.02.", "The band gap is indirect, from the zone-boundary point k = (1, 0, 0) to the zone-boundary point k = (0, 0, 0.5). Both edges of the gap belong to the majority spin. The least direct gap within one spin lies at a point near k = (0.97, 0, −0.06). Here k is in the reciprocal axes of the conventional cell."]}, "run_times": {"relaxation_and_ground_state": ["The learned potential PET-OMat, first guess at the structure, which DFT may not use (6 atoms): 6 s on 4 vCPUs (AMD EPYC).", "r²SCAN+U+rVV10 single point, 9 runs: from 9 s (6 atoms, 48 k-points, spin-polarised, light settings) to 19 s (12 atoms, 24 k-points, spin-polarised, light settings) on 4 vCPUs (Intel Xeon), summing to 1.9 min.", "r²SCAN+U+rVV10 single point, 10 runs (spin-polarised, light settings): from 4 s (12 atoms, 36 k-points) to 32 s (24 atoms, 32 k-points) on 16 vCPUs, summing to 98 s.", "r²SCAN+U+rVV10 relaxation, 5 runs (spin-polarised): from 6 s (6 atoms, 48 k-points, 2 steps) to 22 s (6 atoms, 240 k-points, 3 steps) on 16 vCPUs (Intel Xeon), summing to 79 s.", "r²SCAN+U+rVV10 single point with band energies, 3 runs (6 atoms, 240 k-points, spin-polarised): from 12 s (bands at 21 k-points) to 37 s (bands at 91 k-points) on 16 vCPUs (Intel Xeon), summing to 61 s.", "r²SCAN+U+rVV10 single point with band energies (6 atoms, 36 k-points, bands at 17 k-points, spin-polarised): 14 s on 4 vCPUs (Intel Xeon).", "r²SCAN+U+rVV10+SOC single point with band energies, 2 runs (6 atoms, 36 k-points): 13 s (with a search for the band edges over many further k-points) and 14 s (bands at 17 k-points) on 16 vCPUs (Intel Xeon).", "Together these used 79 vCPU-minutes."]}}